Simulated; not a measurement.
{"formula": "SrRhGa5", "space_group": "P4/mmm", "property": "relaxed structure and formation energy", "method": {"name": "r²SCAN", "program": "dft", "known_error": "On alloys and other crystals with few anions or none in our tests, it missed measured formation enthalpies by 0.05 eV per atom and volumes by 1.5% on average. Its competing phases and elements may have used any of our builds. Put on one zero, their energies agreed within 0.13 meV per atom in nine of ten, but about one magnetic run in fifty ended in another state."}, "notes": ["A learned potential took the relaxation's first steps, and DFT finished it. No distortion of lower symmetry was looked for, except any that an order of spins or orbitals brings, so the crystal may be unstable against one.", "The hull is built from a list of measured and predicted phases of these elements, in the same method. Most of those were relaxed by a learned potential and then loosely by DFT, which in a few left the potential's cell as it was.", "In our tests the cohesive energies of 22 transition metals missed by 0.4 eV per atom on average, and a compound carries its elements' errors in proportion.", "The states at the Fermi level are averaged over about 0.1 eV.", "A label such as Ga1 counts that element's sites, in the structure's order.", "The formation energy is relative to fcc Sr (ferromagnetic in r²SCAN, unlike the real metal; the moments lower that metal by about 8 meV per Sr atom), fcc Rh and α-Ga.", "Our list of phases has no other structure of this formula, so none was compared."], "values": {"formation_energy_eV_per_atom": -0.41, "energy_above_hull_meV_per_atom": 145, "cohesive_energy_eV_per_atom": 3.47, "band_gap_eV": 0.0, "states_at_fermi_level_per_eV_per_atom": 0.29, "unenhanced_sommerfeld_coefficient_mJ_per_K2_per_mol_of_atoms": 0.68, "density_g_per_cm3": 6.57, "volume_Å3_per_atom": 19.47, "magnetic_order": "none", "dimensions_of_bonding": 3, "is_polar": false, "nearest_neighbours_Å": {"Rh–Ga": 2.57, "Ga–Ga": 2.64, "Sr–Ga": 3.11}, "neighbours": {"Sr": "12 Ga at 3.11 Å", "Rh": "8 Ga at 2.57 Å [cube]", "Ga1": "8 Ga at 3.11 Å and 4 Sr at 3.11 Å [cuboctahedron]", "Ga2": "2 Rh at 2.57 Å, 7 Ga (1 at 2.64 and 6 at 3.11 Å) and 2 Sr at 3.11 Å"}, "shortest_distances_of_other_pairs_Å": {"Sr–Rh": 3.51}, "lowest_mixture_of_other_formulas": [{"formula": "SrGa4", "space_group": "I4/mmm", "share_of_atoms": 0.476, "formation_energy_eV_per_atom": -0.479, "structure_is_from": "the Materials Project"}, {"formula": "Rh3Ga5", "space_group": "P-1", "share_of_atoms": 0.381, "formation_energy_eV_per_atom": -0.633, "structure_is_from": "the Materials Project"}, {"formula": "SrGa2", "space_group": "P6/mmm", "share_of_atoms": 0.143, "formation_energy_eV_per_atom": -0.602, "structure_is_from": "the Materials Project"}], "energy_above_that_mixture_meV_per_atom": 145}, "structure": {"cell": {"a": 4.405, "c": 7.024}, "sites": [["Sr", "1a", 0, 0, 0], ["Rh", "1b", 0, 0, 0.5], ["Ga", "1c", 0.5, 0.5, 0], ["Ga", "4i", 0, 0.5, 0.312]], "relaxed_in": "r²SCAN", "before_relaxation": {"source": "a calculated one from the Alexandria database", "space_group": "P4/mmm", "cell": {"a": 4.442, "c": 7.1}, "sites": [["Sr", "1a", 0, 0, 0], ["Rh", "1b", 0, 0, 0.5], ["Ga", "1c", 0.5, 0.5, 0], ["Ga", "4i", 0, 0.5, 0.3114]]}}, "notes_on_the_results": {"notes": ["No lower state came from starting with parallel or opposed spins."]}, "run_times": {"relaxation_and_ground_state": ["The learned potential PET-MAD, first guess at the structure, which DFT may not use (7 atoms): 10 s on 4 vCPUs (AMD EPYC).", "r²SCAN single point, 8 runs: from 10 s (7 atoms, 64 k-points, spin-polarised) to 29 s (14 atoms, 128 k-points, spin-polarised, light settings) on 4 vCPUs (Intel Xeon), summing to 2.7 min.", "r²SCAN single point (14 atoms, 128 k-points, spin-polarised, light settings): 10 s on 16 vCPUs (Intel Xeon).", "r²SCAN relaxation (7 atoms, 294 k-points, 5 steps): 22 s on 4 vCPUs (Intel Xeon).", "r²SCAN single point with band energies (7 atoms, 384 k-points, bands at 165 k-points): 18 s on 4 vCPUs (Intel Xeon).", "Together these used 17 vCPU-minutes."]}}